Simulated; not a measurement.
{"formula": "ZnNpO4", "space_group": "Cmmm", "property": "magnetic ground state among collinear orders", "method": {"name": "r²SCAN", "program": "dft", "known_error": "On compounds of Ce, Yb and the actinides in our tests, it told rightly whether a magnet has a net moment or is an antiferromagnet in 29 of 41, and gave moments to 30 of 43 that have no magnetic order."}, "notes": ["The moments are spins alone, and a site's is that within a sphere whose radius is about 0.4 of its atom's shortest bond.", "A label such as O1 counts that element's sites, in the structure's order.", "The values with spin–orbit coupling rest on a further run, with no atom moved and the spins started along c. All the others leave it out. A small change in an actinide's spin doesn't show that the coupling matters little.", "A partly filled 5f shell has several states in r²SCAN, and a calculation can end in one that is up to 0.1 eV per atom above the lowest, with another gap and another ranking of the magnetic orders.", "The moments on neptunium are the spins alone, without the orbital moment, which opposes the spin and is usually as large or larger. The real moments on neptunium, and their order, may be quite different, or they may vanish.", "r²SCAN puts the filled 5f levels of neptunium too high and the empty ones too low, so the real gap may be much wider than r²SCAN's, as it was by 1.5 to 2 eV in our tests of three dioxides.", "With spin–orbit coupling a gap in r²SCAN is usually too narrow, so it needn't be nearer the real one than the gap without."], "caution": "Some of these results are doubtful; see the notes after them.", "structure": {"cell": {"a": 6.527, "b": 6.5, "c": 3.482}, "sites": [["Zn", "2a", 0, 0, 0], ["Np", "2c", 0.5, 0, 0.5], ["O", "4h", 0.2072, 0, 0.5], ["O", "4i", 0, 0.3026, 0]], "relaxed_in": "r²SCAN", "starting_structure": "a calculated one, made by putting other elements into a structure from the Materials Project or the Crystallography Open Database and relaxing it with the learned potential PET-OMat"}, "values": {"magnetic_order": "antiferromagnetic", "kind_of_order_is_decided_in_this_method": true, "net_moment_μB_per_formula_unit": 0.0, "site_moments_μB": {"Np": [0.93, -0.93], "O1": [0.04, -0.04]}, "with_spin_orbit": {"sizes_of_spin_moments_μB": {"Np": 0.85}}, "without_it_on_the_same_k_points": {"sizes_of_spin_moments_μB": {"Np": 0.93}}, "list_of_orders": [{"order": "the ground state's order (spins opposed in all of the Np–Np pairs at 3.48 Å and half at 4.61 Å)", "energy_meV_per_magnetic_atom": -6.2}, {"order": "spins opposed in all of the Np–Np pairs at 3.48 Å and none at 4.61 Å", "energy_meV_per_magnetic_atom": -5.9}, {"order": "spins opposed in all of the Np–Np pairs at 3.48 Å and all at 4.61 Å", "energy_meV_per_magnetic_atom": -5.3}, {"order": "spins opposed in half of the Np–Np pairs at 3.48 Å and half at 4.61 Å", "energy_meV_per_magnetic_atom": -3.4}, {"order": "parallel spins", "energy_meV_per_magnetic_atom": 0}]}, "ground_state": {"method": "r²SCAN", "program": "dft", "energy_above_hull_meV_per_atom": 0}, "notes_on_the_results": {"notes": ["By their coarse meshes of k-points, the list's energies can be several meV off.", "Spins are opposed in all of the Np–Np pairs at 3.48 Å and in half at 4.61 Å. The spins form alternating (111) layers, 2.8 Å apart.", "This is the lowest state found from eight collinear starts. The list's distances and energies, per Np, are from rougher runs with fewer k-points, on the structure relaxed from parallel spins. With the full k-points, and relaxed only where that promised a gain, this state lies 6.3 meV per Np below parallel spins. Relaxing this order promised next to no gain, so its structure is the one to which the parallel start relaxed. The list leaves out further states, from −0.9 up."]}}